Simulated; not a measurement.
{"formula": "Ba2GeAs2", "space_group": "P2_1/c", "property": "point defect", "of": {"defect": "Te on As's site", "site": ["As", "4e", 0.2436, 0.099, 0.6671]}, "method": {"name": "DD-RSH-CAM supercell at one k-point, with the atoms held where r²SCAN+rVV10 left them after a search in PBEsol, and corrected for its size", "program": "VASP 6.6.1, with our DFT code for the band gap and the permittivities, and pydefect 0.10.1 for the correction", "known_error": "Seventeen donors' levels were 0.19 eV from measured ones on average, but the six deeper than 0.1 eV were 0.4 off and the worst 1.7."}, "notes": ["Charges from +3 to −1 were calculated, in a supercell of 60 atoms whose images lie 9.7 Å apart. There, at one mean-value k-point, away from Γ, VASP relaxed 16 defect structures with PBEsol, and then, with r²SCAN+rVV10, the best at each charge that the defect held. A relaxation stops, often at its first step in the second functional, once it is predicted to gain under 4 meV more in the first or 8 meV in the second, and that gain is counted. One that runs out of steps may have up to 50 meV left. The size correction (after Kumagai and Oba) uses a static permittivity of 14.9 to 18.9 by axis. Of two sites it is on the one that is lowest at a charge of +1, by 0.02 eV in PBEsol. Its other charges were started only there, and on another site its levels may differ.", "VASP then ran DD-RSH-CAM on four of the defect's structures and on the perfect cell, with the atoms held. Those are the states that were stable in r²SCAN or might become so, and the hybrid hasn't tested any other charge. The valence-band top is the perfect cell's highest level, moved by r²SCAN's step from its k-point to the true top, and the gap of 1.0 eV is DD-RSH-CAM's by our DFT code. DD-RSH-CAM's share of exact exchange falls from 100% at short range to 10% at long range, which is the inverse of the crystal's electronic permittivity, and is half way between at 0.4 Å.", "Only the nearest neighbours are listed, so longer bonds may be left out."], "caution": "Some of these results are doubtful; see the notes after them.", "values": {"host_band_gap_eV": 0.99, "stable_charges": [1, 0], "further_charges_may_be_stable": true, "transition_levels": [{"charges": "+1/0", "above_valence_band_eV": null, "below_conduction_band_eV": null}]}, "structure": {"cell": {"a": 8.743, "b": 9.69, "c": 7.662, "beta": 106.04}, "sites": [["Ba", "4e", 0.0034, 0.1418, 0.2577], ["Ba", "4e", 0.4824, 0.6625, 0.1022], ["Ge", "4e", 0.3604, 0.0318, 0.9756], ["As", "4e", 0.2363, 0.6003, 0.6637], ["As", "4e", 0.2436, 0.099, 0.6671]], "relaxed_in": "r²SCAN+rVV10", "starting_structure": "a calculated one from the Materials Project"}, "ground_state": {"method": "r²SCAN+rVV10", "program": "our DFT code", "energy_above_hull_meV_per_atom": 0, "magnetic_order": "none"}, "notes_on_the_results": {"notes": ["As the Fermi level rises through the gap, the defect's charge goes from +1 to 0. (+1/0) isn't settled: at a charge of 0, the study in r²SCAN, with self-interaction taken out, traps its electron, and the hybrid binds it less than that study does, and by under 0.6 eV if at all, on a structure from that study. Whatever that state's energy, the charges +1 and −1 cross 0.91 eV above the valence-band top and 0.08 eV below the conduction-band bottom, so the donor level is at least that deep. It isn't known whether the defect can turn negative.", "Counting from the valence-band top, the study from r²SCAN+rVV10's energies, in HSE06's gap of 0.9 eV, has (+1/0) at 0.60 eV; (0/−1) unsettled at 0.89 eV. That puts (+1/0) 0.32 eV below HSE06's conduction-band bottom. That study's energy at a charge of 0 isn't plain r²SCAN's, whose self-interaction tends to spread a carrier. The trapped electron's energy is taken from its orbital, as calculated in the same structure without that carrier. Not all of that study's levels are settled.", "At a charge of +1, it has 1 Ge at 2.66 Å, where As had 1 Ge at 2.39 Å.", "With self-interaction taken out, the study in r²SCAN traps an electron 0.32 eV from the conduction-band bottom, at a charge of 0. Methods can differ by half an eV or more on such a carrier, even on one structure.", "These further numbers aren't settled. A state at a charge of 0 isn't counted, since a carrier is bound less than in r²SCAN with its self-interaction taken out. If it is counted, then by DD-RSH-CAM's own states, at +1, 0 and −1, (+1/0) lies 0.19 eV below the conduction-band bottom.", "The remaining notes are on the crystal's structure and ground state.", "At its size, the gap in r²SCAN+rVV10 is typically 20 to 40% too narrow, by our tests, and can be under half the real one."]}, "run_times": {"this_property": ["Our DFT code, r²SCAN DFPT permittivity and Born charges with their ground state (20 atoms, 40 k-points, further k-points of its own for the field's response): 8 s on one H100 GPU.", "Our DFT code, RPA@r²SCAN dielectric matrix at one q-point with its ground state (20 atoms, 1 k-point, 2,603 empty bands, 100 eV screening cutoff): 2.0 min on 16 vCPUs (AMD EPYC).", "Our DFT code, DD-RSH-CAM single point (20 atoms, 24 k-points): 3.7 min on 32 vCPUs (AMD EPYC).", "Our DFT code, DD-RSH-CAM's screened stand-in single point with band energies (20 atoms, 24 k-points, bands at 2 k-points): 4.7 min on 32 vCPUs (AMD EPYC).", "Our DFT code, r²SCAN single point (20 atoms, 16 k-points): 16 s on 4 vCPUs (AMD EPYC).", "Our DFT code, r²SCAN single point (20 atoms, 72 k-points): 14 s on 16 vCPUs (AMD EPYC).", "Our DFT code, r²SCAN single point with band energies, 3 runs (20 atoms, 40 k-points): from 13 s (bands at 29 k-points) to 34 s (bands at 99 k-points) on 16 vCPUs (AMD EPYC), summing to 62 s.", "Our DFT code, HSE06 single point with band energies (20 atoms, 24 k-points, bands at 3 k-points): 4.5 min on 32 vCPUs (AMD EPYC).", "Our DFT code, r²SCAN single point with band energies (20 atoms, 36 k-points, bands at 4 k-points): 10 s on 16 vCPUs (Intel Xeon).", "Our DFT code, r²SCAN DFPT Γ-point phonons, permittivity and Born charges with their ground state (20 atoms, 40 k-points, further k-points of its own for the field's response): 3.9 min on 16 vCPUs (AMD EPYC).", "pydefect, finite-size charge corrections, 34 runs: 2 to 6 s each on 4 vCPUs (AMD EPYC), summing to 1.9 min.", "Its runs, timed or not, include those on the perfect crystal, and the semilocal search for the defect's structures."]}}